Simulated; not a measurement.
{"formula": "Ni2In", "space_group": "P6_3/mmc", "property": "Raman spectrum", "method": {"name": "harmonic modes at Γ, from force constants by perturbation theory in r²SCAN", "program": "The DFT code, with our own scripts for the modes and their symmetries", "known_error": "In our tests on 8 metals, half of 23 measured Raman lines were met within 2.1%, but three were 13 to 15% off; none of those crystals had an imaginary mode at Γ."}, "notes": ["The lines' areas aren't calculated.", "The k-points can move a metal's low modes far: in our tests a denser mesh raised one by half in one metal, and made a large imaginary one real in another.", "The remaining notes are on the crystal's structure and ground state.", "A real form can lie above another if it is made at high pressure or temperature. DFT can also misrank two forms, as r²SCAN puts rutile above anatase, and hcp Co above bcc."], "caution": "Some of these results are doubtful; see the notes after them.", "values": {"lines_allowed_by_symmetry": 2, "strongest_line_cm-1": null, "strongest_line_percent_of_area": null, "strongest_line_efficiency_1e-9_per_cm_per_sr": null, "total_efficiency_1e-9_per_cm_per_sr": null, "lines": [{"frequency_cm-1": 63, "symmetry": "E2g", "kinetic_energy_and_motion": "In 57%, Ni 43%"}, {"frequency_cm-1": 252, "symmetry": "E2g", "kinetic_energy_and_motion": "Ni 57%, In 43%"}], "optical_modes_by_where_symmetry_allows_them": {"Raman": "2E2g", "infrared": "2A2u + 2E1u", "neither Raman nor infrared": "2B1g + B2u + E2u"}}, "structure": {"cell": {"a": 4.263, "c": 5.187}, "sites": [["Ni", "2a", 0, 0, 0], ["Ni", "2c", "1/3", "2/3", 0.25], ["In", "2d", "1/3", "2/3", 0.75]], "relaxed_in": "r²SCAN", "starting_structure": "a measured one from the Crystallography Open Database"}, "ground_state": {"method": "r²SCAN", "program": "dft", "energy_above_hull_meV_per_atom": 138, "magnetic_order": "none"}, "notes_on_the_results": {"notes": ["In r²SCAN the crystal has no gap, so any laser would be in resonance.", "An imaginary frequency means that in r²SCAN the crystal would distort along that vibration. Moving the atoms along the vibration at 72i cm⁻¹ would lower the space group to P-3m1.", "An imaginary mode, B1g at 72i cm⁻¹, isn't Raman-active, and so isn't among the lines.", "Its harmonic spectrum, by frozen waves, has a mode of 72i cm⁻¹ at Γ, so the crystal may distort at 0 K, and all of this is for the undistorted structure.", "The remaining notes are on the crystal's structure and ground state.", "Another structure of this formula, one from OQMD in space group Cm, lies 65 meV per atom below the crystal."]}, "run_times": {"this_property": ["r²SCAN DFPT Γ-point phonons with their ground state (6 atoms, 1,440 k-points): 2.5 min on 16 vCPUs (AMD EPYC)."]}}